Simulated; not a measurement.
{"fragment": "AlH2(Me-amd)", "formula": "AlC4H11N2", "abbreviations": {"Me-amd": "N,N'-dimethylacetamidinate, C4H9N2"}, "face": "Co(0001)", "about": "Part of a network of reactions for the thermal atomic layer deposition of Co on itself. The slab was cut from the crystal at rev-vdW-DF2's lattice (a = 2.478, c = 4.003 Å), and is 6.0 Å thick, with its lowest 50% of atoms held. It's a magnet in rev-vdW-DF2, with up to 1.7 μB on an atom, and the learned potentials that proposed its structures take no spin. In rev-vdW-DF2's tests of this slab with Cl, CO and an adatom, a finer k-mesh than the energies' moved an energy of adsorption by up to 0.02 eV (1.2%), a wider cell (where the site was the same) by 0.01 eV (0.7%), and more held layers by 0.02 eV (0.9%), where the percentages are of those energies' mean size. r²SCAN+rVV10 makes the clean slab a stronger magnet than rev-vdW-DF2 does (1.80 μB an atom against 1.67), and can stand apart on it: counted from CH₄ and H₂, it puts a C atom 0.67 eV higher, against at most 0.13 on the pure metals without spin.", "method": "Plane-wave PAW DFT. rev-vdW-DF2 made the structures and vibrations, from starts that learned potentials proposed, and r²SCAN+rVV10, optB88-vdW and RPBE are single points on those structures. optB88-vdW is close kin to rev-vdW-DF2, so their agreement shows little, and RPBE has no dispersion, so it binds large fragments too weakly. A star marks what is adsorbed. Each fragment is alone in its cell on a clean face, where a film that grows is crowded and rough. Energies are electronic, with no zero-point energy unless they say so. The slab is Co64, with its lowest 32 atoms held, in a cell of 0.85 nm² by 25 Å, with a dipole correction. Its k-mesh is 2×2 shifted for structures and 3×3 shifted for energies, which are extrapolated from a Gaussian smearing of 0.2 eV. Each energy had a search for lower electronic states. rev-vdW-DF2's also tested for a magnet, and the other methods have spin only where it found one. Free molecules and solids were relaxed in rev-vdW-DF2 too, in cells and meshes of their own, and each method has one cutoff for them and the slab. Atoms count as bonded within 1.22 times the sum of their covalent radii plus 0.1 Å, and hollows of different stacking aren't told apart. Wavenumbers are with the slab held still, so by the reduced mass the stretch of a bond to one of its atoms is too low, by up to about half where that atom is much the lighter.", "search": "The learned potential PET-MAD relaxed 112 starts, which were made by docking it at random sites. It then tried 96 changes to the lowest. Another learned potential relaxed 144 more starts. DFT relaxed 5 of the proposed structures.", "known_errors": ["Against 9 binding energies of H, O and small molecules on Ru, Rh and Ir, derived from measurements, the mean absolute error was 0.33 eV (29% of the mean size) in rev-vdW-DF2, 0.49 (43%) in r²SCAN+rVV10, 0.33 (29%) in optB88-vdW and 0.29 (25%) in RPBE. In rev-vdW-DF2, all of them were too strong. RPBE's error is mostly that of NH₃ and two alkanes, which it binds too weakly or not at all. In rev-vdW-DF2, 7 differences between them of over 0.2 eV (0.61 on average) were 25% off, and 100% had the right sign. So rev-vdW-DF2 missed our pass mark (0.2 eV and 25%, with differences under 50% off and 85% right in sign). Trends between faces are barely tested. No measured case had a halogen, a precursor or a large ligand, or was on Mo or a compound.", "In all 26 whole reactions that were checked against tabulated enthalpies (of metal halides, carbonyls and RuO₄), all four methods put the way from the gaseous precursor to the film too far uphill, by a mean 1.6 to 1.9 eV a molecule (47% to 57% of the mean size). Their spread doesn't show this error, and how it's shared among the steps is unknown.", "A random 75 early fragments were searched again, about three times as hard and from another seed. In rev-vdW-DF2 that found a state over 0.1 eV lower (3% of a mean formation energy) in 6 of them, by at most 0.8 eV. The larger ones among them had had about 50 to 65 starts on PET-MAD, where later ones have 112."], "first_starts_that_became_something_else_on_PET-MAD": {"AlH(Me-amd)* + H*": 51, "Al(Me-amd)* + 2 H*": 42, "AlH(CH3NC(CH2)NCH3)* + 2 H*": 3, "AlH2(CH3NCCH2)* + CH2N* + 2 H*": 1, "others": 2}, "adsorption_energy_eV": {"reaction": "AlH2(Me-amd)(g) → AlH2(Me-amd)*", "rev-vdW-DF2": -2.32, "r²SCAN+rVV10": -2.47, "optB88-vdW": -2.27, "RPBE": -0.49, "range": "1.98 eV, 105% of their mean size (0.20 eV without RPBE)", "signs": "agree"}, "formation_energy_eV": {"reaction": "Al(solid) + 4 CH4(g) + 2 NH3(g) → AlH2(Me-amd)* + 5.5 H2(g)", "rev-vdW-DF2": 1.78, "r²SCAN+rVV10": 2.29, "optB88-vdW": 1.56, "RPBE": 4.49, "range": "2.93 eV, 116% of their mean size (0.73 eV without RPBE)", "signs": "agree"}, "desorption": {"about": "Whole, by detailed balance with an ideal gas, assuming that every collision sticks with no barrier, on 15 sites a nm². It may react sooner. The adsorbate's atoms vibrate harmonically on a rigid slab, with imaginary modes and those under 50 cm⁻¹ raised to that, which understates the entropy of what is loosely bound.", "°C": [200, 300, 400], "rev-vdW-DF2_zero_point_change_on_adsorbing_eV": 0.02, "free_energy_of_adsorption_at_10_Pa_eV": {"rev-vdW-DF2": [-0.8, -0.48, -0.17], "r²SCAN+rVV10": [-0.94, -0.63, -0.32], "optB88-vdW": [-0.75, -0.43, -0.12]}, "log10_rate_constant_per_s": {"rev-vdW-DF2": [-4.6, -0.4, 2.5], "r²SCAN+rVV10": [-6.2, -1.7, 1.4], "optB88-vdW": [-4.1, 0.0, 2.9], "range": [2.1, 1.7, 1.5]}, "unbound_at_this_structure_or_too_weakly_bound_for_a_rate_in": ["RPBE"]}, "in_rev-vdW-DF2": {"bonded": "Al to 3 Co; N to 1 Co (×2); H to 1 Co", "bonds_to_the_slab_Å": {"Al1–Co(s)": [2.37, 2.4, 2.68], "N6–Co(s)": [2.11], "N12–Co(s)": [2.0], "H18–Co(s)": [1.57]}, "own_bonds_Å": {"Al1–N6": 2.03, "C2–N6": 1.48, "N6–C7": 1.38, "C7–C8": 1.5, "C7–N12": 1.31, "N12–C13": 1.47, "Al1–H17": 1.6, "Al1–H18": 1.88}, "bader_charge_e": 0.25, "bader_charges_e": {"Al1": 2.06, "C2": 0.29, "N6": -1.28, "C7": 0.96, "C8": 0.01, "N12": -1.13, "C13": 0.31}, "work_function_eV": {"clean": 5.21, "with_it": 3.77}, "d_band_centre_of_the_bonded_atoms_when_clean_eV": -1.39, "moment_of_the_cell_μB": {"clean": 106.89, "with_it": 105.53}, "largest_move_of_a_slab_atom_Å": 0.16, "wavenumbers_cm-1": "52 83 96 107 138 152 173 200 214 232 266 273 305 345 372 382 426 435 513 540 597 607 760 794 937 1000 1013 1074 1087 1097 1111 1128 1293 1350 1370 1397 1404 1416 1423 1431 1443 1458 1523 1568 1811 2886 2896 2937 2948 2962 2971 2976 3007 3076", "poses_and_their_eV_above_it_on_the_structures_mesh": [["Al to 3 Co; N to 1 Co (×2); H to 1 Co", 0.0], ["Al to 4 Co; N to 1 Co; H to 1 Co (×2)", 0.1], ["Al to 3 Co; N to 1 Co; H to 1 Co (×2)", 0.11], ["Al to 3 Co; N to 2 Co; C to 1 Co; N to 1 Co; H to 1 Co (×2)", 0.48], ["Al to 4 Co; N to 2 Co; C to 1 Co; N to 1 Co; H to 1 Co (×2)", 0.56]], "structure_Å": "Al1 0.00 0.00 1.98; C2 -1.20 2.48 2.92; H3 -1.22 2.17 3.98; H4 -2.08 2.04 2.42; H5 -1.30 3.58 2.86; N6 0.02 2.01 2.23; C7 1.23 2.37 2.80; C8 1.22 3.00 4.17; H9 0.51 3.84 4.18; H10 0.89 2.28 4.94; H11 2.21 3.38 4.44; N12 2.34 2.13 2.14; C13 3.61 2.22 2.86; H14 3.55 1.82 3.88; H15 3.99 3.26 2.88; H16 4.36 1.62 2.31; H17 0.23 -0.56 3.46; H18 -1.81 -0.24 1.55; Co(s) -1.35 -0.27 0.04; Co(s) 1.24 -0.29 -0.06; Co(s) -0.06 1.94 0.12; Co(s) 2.43 1.89 0.16"}, "run_times": ["a search for a fragment's poses with the learned potential PET-MAD (82 atoms): 864 s on 16 vCPUs (Intel Xeon).", "relaxations with a learned potential, and not DFT (82 atoms): 50 s on one shared H100.", "rev-vdW-DF2 relaxation of a slab, 6 runs (64 to 82 atoms): 82 to 630 s each on 16 vCPUs (AMD EPYC, Intel Xeon).", "rev-vdW-DF2 single point on a slab, with a search for lower electronic states, 3 runs (64 to 82 atoms): 125 to 431 s each on 16 vCPUs (AMD EPYC, Intel Xeon).", "r²SCAN+rVV10 single point on a slab, with a search for lower electronic states, 2 runs (64 to 82 atoms): 301 to 474 s each on 16 vCPUs (AMD EPYC, Intel Xeon).", "optB88-vdW single point on a slab, with a search for lower electronic states, 2 runs (64 to 82 atoms): 136 to 224 s each on 16 vCPUs (AMD EPYC).", "RPBE single point on a slab, with a search for lower electronic states, 2 runs (64 to 82 atoms): 103 to 485 s each on 16 vCPUs (AMD EPYC, Intel Xeon).", "rev-vdW-DF2 force constants of an adsorbate by finite differences in the DFT code, 3 runs (82 atoms): 1,005 to 1,761 s each on 16 vCPUs (AMD EPYC, Intel Xeon)."]}